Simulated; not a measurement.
{"formula": "C3H6NNaO4", "space_group": "P2_1/c", "property": "band gap", "method": {"name": "HSE06, without phonons or spin–orbit coupling, but for the values that name the coupling", "program": "dft"}, "notes": ["Coordinates of k are in the reciprocal axes of the conventional cell."], "values": {"band_gap_eV": 4.99, "gap_type": "direct", "valence_top_at": "zone-boundary point k = (0.5, 0, 0)", "conduction_bottom_at": "zone-boundary point k = (0.5, 0, 0)", "least_direct_gap_eV": 4.99, "band_gap_with_spin_orbit_eV": 4.99}, "structure": {"cell": {"a": 13.457, "b": 6.081, "c": 6.346, "beta": 102.04}, "sites": [["Na", "4e", 0.1235, 0.1104, 0.111], ["C", "4e", 0.2123, 0.6225, 0.033], ["C", "4e", 0.3048, 0.7355, 0.5451], ["C", "4e", 0.4065, 0.6612, 0.0649], ["O", "4e", 0.0312, 0.0914, 0.7542], ["O", "4e", 0.1312, 0.713, 0.0601], ["O", "4e", 0.2201, 0.0789, 0.4927], ["O", "4e", 0.3635, 0.1106, 0.0369], ["N", "4e", 0.2832, 0.5299, 0.5325], ["H", "4e", 0.0285, 0.6364, 0.8544], ["H", "4e", 0.0641, -0.0258, 0.6862], ["H", "4e", 0.3272, 0.2532, 0.0209], ["H", "4e", 0.4075, 0.5564, 0.9255], ["H", "4e", 0.4226, 0.5553, 0.2072], ["H", "4e", 0.4663, 0.7163, 0.5773]], "relaxed_in": "r²SCAN+rVV10", "starting_structure": "a measured one from the Crystallography Open Database"}, "ground_state": {"method": "r²SCAN+rVV10", "program": "dft", "energy_above_hull_meV_per_atom": 218, "band_gap_eV": 3.88, "magnetic_order": "none"}, "notes_on_the_results": {"notes": ["The conduction bands are as low at a point near k = (0.25, 0, 0.25), to within 0.01 eV.", "Spin–orbit coupling doesn't change the gap in r²SCAN on this structure, and so is taken not to change HSE06's.", "The remaining notes are on the crystal's structure and ground state.", "Its volume ends 7% smaller than in the measured structure from which it began. The calculation leaves out thermal and zero-point expansion."], "on_the_method": {"known_error": "In our tests on crystals other than halides to which it gave 4 to 6 eV, HSE06 missed 14 measured band gaps by 0.4 eV on average, nearly always too narrow, and 28 edges of absorption by as much, either way."}}, "run_times": {"this_property": ["HSE06 single point with band energies (60 atoms, 12 k-points, bands at 2 k-points): 2.4 min on 16 vCPUs (Intel Xeon).", "r²SCAN single point, 2 runs (60 atoms): 8 s (24 k-points) and 33 s (72 k-points) on 16 vCPUs (Intel Xeon).", "r²SCAN single point with band energies, 3 runs (60 atoms, 24 k-points): from 10 s (bands at 11 k-points) to 21 s (bands at 56 k-points) on 16 vCPUs, summing to 50 s.", "r²SCAN+SOC single point with band energies (60 atoms, 24 k-points, with a search for the band edges): 38 min on 16 vCPUs (AMD EPYC).", "Together these used 11 vCPU-hours.", "Of these, the runs added for a study of the band edges with spin–orbit coupling used 10 vCPU-hours."]}}